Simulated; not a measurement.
{"formula": "Fe2Rh", "space_group": "I4/mmm", "property": "magnetic ground state among collinear orders", "method": {"name": "r²SCAN", "program": "dft", "known_error": "On metals of V to Ni other than oxides and halides in our tests, it told rightly whether a magnet has a net moment or is an antiferromagnet in 82 of 96, made strong magnets' net moments 14% too large on average, and gave moments to 13 of 22 that have no magnetic order. Its competing phases and elements may have used any of our builds. Put on one zero, their energies agreed within 0.13 meV per atom in nine of ten, but about one magnetic run in fifty ended in another state."}, "notes": ["The moments are spins alone, and a site's is that within a sphere whose radius is about 0.4 of its atom's shortest bond.", "Moments that are too large can reverse the polarisation's sign, as they do in iron.", "r²SCAN puts the magnetic metals Cr, Fe and Co too low in energy beside many of their compounds, so one that has been made can seem unstable, most of all where that element is among its competing phases.", "In our tests r²SCAN made most magnetic metals' net moments too large, a few by over half. A weak moment can be several times too large, and even a large one may not be real."], "caution": "Some of these results are doubtful; see the notes after them.", "structure": {"cell": {"a": 2.925, "c": 9.016}, "sites": [["Fe", "4e", 0, 0, 0.3296], ["Rh", "2a", 0, 0, 0]], "relaxed_in": "r²SCAN", "starting_structure": "a calculated one from the Open Quantum Materials Database"}, "values": {"magnetic_order": "ferromagnetic", "kind_of_order_is_decided_in_this_method": true, "net_moment_μB_per_formula_unit": 7.03, "magnetisation_T": 2.12, "site_moments_μB": {"Fe": 3.14, "Rh": 1.02}, "spin_polarisation_at_fermi_level_percent": -55, "list_of_orders": [{"order": "parallel spins", "energy_meV_per_magnetic_atom": 0}, {"order": "spins opposed in none of the Fe–Fe pairs at 2.51 Å, none at 2.92 Å and all at 3.08 Å", "energy_meV_per_magnetic_atom": 160}, {"order": "spins opposed in 1/4 of the Fe–Fe pairs at 2.51 Å, half at 2.92 Å and none at 3.08 Å", "energy_meV_per_magnetic_atom": 241}, {"order": "spins opposed in half of the Fe–Fe pairs at 2.51 Å, half at 2.92 Å and none at 3.08 Å", "energy_meV_per_magnetic_atom": 320}, {"order": "spins opposed in all of the Fe–Fe pairs at 2.51 Å, none at 2.92 Å and all at 3.08 Å", "energy_meV_per_magnetic_atom": 479}]}, "ground_state": {"method": "r²SCAN", "program": "dft", "energy_above_hull_meV_per_atom": 3}, "notes_on_the_results": {"notes": ["By their coarse meshes of k-points, the list's energies can be several meV off.", "The polarisation is averaged over about 0.1 eV, and is negative since it favours the minority spin.", "This is the lowest state found from 12 collinear starts. The list's distances and energies, per Fe, are from rougher runs with fewer k-points, on the structure relaxed from parallel spins. With the two compared states relaxed and with the full k-points, the best other state lies 158 meV per Fe higher. The list leaves out further states, from +352 up.", "The ground state leaves out spin–orbit coupling, which is strong on Rh, and can change or remove the moments, and with them the order and any gap."]}}